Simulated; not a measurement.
{"formula": "BaMoO4", "space_group": "I4_1/a", "property": "the band gap in the modified Becke–Johnson potential, a semilocal stand-in for a hybrid", "method": {"name": "the mBJ potential, starting from the crystal as relaxed in r²SCAN", "program": "VASP 6.6.1", "run_in": "mBJ", "in_general": "Tran and Blaha's potential (2009) is made for gaps. It is self-consistent on the ground state's structure and magnetic order, without spin–orbit coupling. In our tests against measured gaps, it erred by 0.2 eV without bias for 29 common s–p semiconductors, where r²SCAN was 0.55 too low. mBJ averaged 0.7 too low for wide-gap insulators, 0.4 for empty d shells and 1.3 for copper(I). Open d shells can be far off. VASP gives the potential and its levels, and our own scripts find the band edges.", "caveats": ["The authors of mBJ fitted its two parameters to the measured band gaps of 23 solids, and this crystal may have been among them."]}, "structure": {"origin_choice": 2, "cell": {"a": 5.615, "c": 12.761}, "sites": [["Ba", "4a", 0, 0.25, 0.125], ["Mo", "4b", 0, 0.25, 0.625], ["O", "16f", 0.1209, 0.0177, 0.7025]], "relaxed_in": "r²SCAN", "starting_structure": "a measured one from the Crystallography Open Database"}, "values": {"band_gap_in_mBJ_in_eV": 4.71, "excess_of_the_least_direct_gap_over_the_band_gap_in_mBJ_in_eV": 0}, "notes_on_the_results": {"notes": ["Band gap in mBJ, by VASP, on the structure that r²SCAN gave: 4.71 eV, direct, at Γ.", "The potential's strength c, which follows from the cell's mean of |∇ρ|/ρ, is 1.42. Becke and Johnson's own potential has c = 1.", "Band gap in r²SCAN itself, by our DFT code in the ground state: 4.51 eV, direct, at Γ."]}, "run_times": {"this_calculation": ["VASP, mBJ ground state and band-edge search (12 atoms, 4×4×4 k-mesh): 2.0 min on 16 vCPUs (AMD EPYC)."]}}